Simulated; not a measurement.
{"material": "amorphous Sb₂₄Se₂₈Te₂₈S₂₀", "family": "infrared chalcogenide glasses", "design": {"base": "Se", "second": "Te", "second_percent": 28, "third": "S", "third_percent": 20, "fourth": "Sb", "fourth_percent": 24}, "nominal_atomic_percent": {"S": 20.0, "Sb": 24.0, "Se": 28.0, "Te": 28.0}, "method": "One cell of this glass. A learned potential (a NEP) made a melt of about 100 atoms at 1400 K. The DFT code then cooled it on r²SCAN+rVV10's own forces, from 1200 to 300 K at 14 K/ps under 0.3 GPa, at Γ, with large-core PAW datasets, a cutoff of 300 eV, a smearing of 0.15 eV, steps of 7 fs and a loose convergence of the electrons. It then relaxed the atoms and the volume at 0 K, with its usual datasets. One cell's values scatter about the glass's. The load was chosen to bring six trial glasses near their measured densities when a learned potential cooled them. So fast a quench leaves more disorder than a real glass has, and the composition may really crystallise or unmix. The DFT code calculated the cells in r²SCAN+rVV10 at Γ, without spin. A cell counts as relaxed if no force is over 0.15 eV/Å. A learned potential proposes how the ions follow a strain or a field, and directions in which it slides are pinned. That can leave one cell's modulus a fifth too high. The moduli are Voigt's averages, an upper bound. Neighbours are counted within 0.4 Å of the sum of their covalent radii but not across four-membered rings, and their means are over the atoms. The mean bond length averages each kind of bond's median. The formation energy is from the elements' crystals, in the same build and at the same cutoff but on their own k-meshes, with no correction. The electrons' responses are plain r²SCAN's. ε∞ and the Born charges are by perturbation theory, on a shifted 2×2×2 mesh. The spectrum is the DFT code's, of independent electrons on a 2×2×2 mesh, with the empty bands raised by HSE06's shift. Tauc's line is fitted where α is 100,000 to 400,000 per cm. The index is at 1550 nm, from that spectrum alone. The index leaves out the defects' absorption, below the Tauc gap or under 0.25 eV in r²SCAN. From that cut up to the foot of the range of Tauc's fit, or to 0.2 eV above the cut if that is higher, ε₂ is capped by a curve of Tauc's form, (1 − cut/E)², which is scaled to meet the spectrum there, so that ε₂ falls to zero with no step. That shape is a choice. The cut, and the share of ε₂ that the cap keeps, are the whole glass's. A nearly gapless cell's index can be a fifth from the others'. In plain r²SCAN this cell's gap is 0.29 eV at Γ, but 0.07 eV on the spectrum's mesh, so a gap at Γ overstates its band gap.", "check_against_measurements": "None of these values has been checked against measurements.", "atoms_in_the_cell": {"S": 20, "Sb": 24, "Se": 28, "Te": 28}, "density_g_per_cm3": 4.914, "youngs_modulus_gpa": null, "mean_coordination": 2.38, "mean_bond_length_angstrom": 2.617, "formation_energy_ev_per_atom": -0.066, "refractive_index": 3.356, "tauc_gap_ev": 1.096, "bulk_modulus_gpa": null, "shear_modulus_gpa": null, "hse06_gap_between_levels_at_gamma_ev": 0.549, "failures": ["It gave no response to a field. Its gap in r²SCAN is under 0.25 eV, at Γ or on a 2×2×2 mesh, which is too narrow for a response to a field."], "structure_relaxed_by_dft": {"cubic_cell_side_angstrom": 14.672, "positions_angstrom": {"S": [[8.661, 9.41, 13.517], [10.122, 5.025, 5.083], [11.448, 11.733, 4.69], [6.765, 9.448, 3.797], [7.557, 1.361, 2.168], [8.207, 3.613, 10.908], [0.836, 1.437, 9.617], [12.364, 14.361, 9.064], [5.655, 3.955, 8.394], [4.966, 3.685, 0.63], [0.262, 4.848, 8.372], [9.666, 3.917, 14.503], [9.233, 13.725, 10.03], [14.403, 10.887, 10.676], [0.563, 8.651, 0.098], [14.534, 7.128, 3.392], [13.313, 10.873, 1.934], [10.271, 6.556, 12.114], [4.729, 3.474, 11.712], [12.208, 4.556, 1.963]], "Sb": [[7.617, 3.266, 13.226], [4.593, 12.067, 12.966], [0.167, 13.029, 11.836], [6.91, 12.961, 9.707], [9.769, 0.782, 1.205], [12.829, 9.743, 4.092], [6.198, 5.096, 10.533], [1.061, 7.225, 8.584], [11.542, 4.731, 13.1], [13.075, 2.393, 2.828], [12.486, 5.779, 4.106], [3.76, 4.953, 13.532], [3.934, 4.649, 2.638], [0.409, 6.39, 1.107], [6.194, 0.484, 0.322], [5.97, 1.8, 5.864], [7.979, 7.46, 4.576], [12.818, 9.749, 12.193], [10.18, 13.876, 7.804], [12.464, 2.014, 8.161], [6.863, 8.74, 11.986], [7.686, 4.488, 7.084], [9.121, 7.086, 14.277], [1.921, 2.521, 4.91]], "Se": [[13.467, 1.884, 12.266], [2.997, 6.771, 1.445], [6.544, 6.471, 13.327], [12.978, 0.484, 14.074], [7.598, 6.093, 2.384], [10.043, 1.807, 7.332], [1.627, 3.461, 2.497], [6.133, 6.084, 5.759], [12.518, 13.036, 13.108], [13.571, 3.524, 5.125], [1.515, 3.532, 13.72], [3.562, 13.181, 10.915], [10.755, 10.036, 10.623], [8.075, 0.627, 13.193], [8.822, 6.515, 8.437], [4.628, 9.39, 13.167], [8.224, 10.792, 6.592], [6.748, 12.618, 0.919], [4.237, 1.481, 3.995], [10.896, 1.095, 3.64], [0.583, 10.83, 6.749], [7.096, 11.885, 12.048], [1.428, 11.656, 13.698], [2.097, 6.534, 6.208], [2.892, 0.105, 0.733], [2.96, 6.409, 10.171], [7.551, 10.475, 8.835], [10.946, 8.082, 2.985]], "Te": [[9.519, 12.647, 1.641], [10.459, 9.311, 6.719], [13.584, 14.472, 6.444], [4.646, 0.776, 8.166], [4.777, 12.909, 6.904], [12.237, 12.954, 2.703], [12.725, 7.118, 6.874], [2.382, 1.21, 13.16], [11.238, 2.611, 11.19], [11.955, 10.797, 8.498], [7.298, 13.985, 5.706], [13.783, 7.149, 11.453], [5.169, 9.353, 7.321], [3.338, 9.495, 9.331], [2.232, 12.023, 8.508], [2.004, 3.822, 9.772], [3.531, 8.314, 5.141], [5.143, 12.56, 2.964], [11.207, 5.679, 8.713], [8.899, 4.052, 3.359], [1.058, 13.013, 1.132], [0.577, 0.116, 4.135], [1.919, 10.585, 4.59], [3.664, 10.538, 1.774], [11.817, 7.955, 0.614], [1.526, 0.37, 7.633], [1.538, 7.742, 12.673], [5.976, 8.995, 1.511]]}}, "notes_on_the_results": {"why_null": "Values of youngs_modulus_gpa, bulk_modulus_gpa and shear_modulus_gpa that aren't known to be sound are left out."}, "run_times": ["melt and quench on a learned NEP in LAMMPS, and an anneal on PET-MAD-S 1.6, of which only 4 hot melts are used here, 6 runs (100 atoms): 742 to 1,249 s each on 4 vCPUs (AMD EPYC, Intel Xeon).", "r²SCAN+rVV10 dynamics in the DFT code, for one of a quench's four stages, 16 runs (100 atoms): 267 to 467 s each on one H100.", "r²SCAN+rVV10 relaxation, 4 runs (100 atoms): 127 to 464 s each on 8 vCPUs (AMD EPYC, Intel Xeon).", "r²SCAN optical spectrum and HSE06 levels in the DFT code, 4 runs (100 atoms): 135 to 354 s each on 16 vCPUs (AMD EPYC, Intel Xeon).", "r²SCAN+rVV10 elastic constants in the DFT code, with the ions' moves proposed by the learned potential PET-MAD-S 1.6, 4 runs (100 atoms): 178 to 267 s each on 16 vCPUs (AMD EPYC, Intel Xeon).", "r²SCAN response to a field in the DFT code, 3 runs (100 atoms): 24 to 26 s each on one H100.", "r²SCAN+rVV10 force constants in the DFT code, along moves proposed by the learned potential PET-MAD-S 1.6, 3 runs (100 atoms): 162 to 184 s each on 16 vCPUs (AMD EPYC)."]}